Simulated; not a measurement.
{"formula": "Ca2Pd4AlSn3", "space_group": "P-4m2", "property": "orbital make-up of the electronic states", "method": {"name": "r²SCAN, with Löwdin's projections of the states", "program": "our DFT code", "known_error": "In our tests on 61 crystals, our DFT code and VASP agreed within 0.05 eV on a centre and 1 point on a share nine times in ten, but another choice of orbitals often changes a share by 10 to 60% of itself, and typically moves a centre by 0.1 eV, or by 0.3 for an early metal's d and 0.7 for a metal's p."}, "notes": ["Our DFT code projects the states on free atoms' orbitals, made orthogonal by Löwdin's method, and our own script averages over energy, so counts and shares are approximate.", "A shell's centre is the mean energy of the middle 80% of its filled states, over all its element's atoms, and its marks are the means around their 10% and 90% points. Its count includes its share of the bonds, so a formally empty shell has one too.", "Energies are from the Fermi level, and states are counted down to −12 eV, or −17 for Al 3p, Sn 5s and Sn 5p. A shell may have gaps between its marks, so its centre is a mean and needn't be a level. Weight in a distant band can pull a mark far out, and the centre too.", "Densities of states are of both spins, and are converged to about 5%, except beside narrow peaks and in dips. Those at the Fermi level are averaged over about 0.1 eV, so beside a steep edge they take in its tail.", "The rest of the states lies in shells that aren't named, such as most elements' outer s, or in no orbital, as between the atoms. Most metals' empty p shells aren't projected on, so their neighbours' counts and shares take in part of that weight.", "The empty d shell of Ca is projected on for the shares, and not for the counts.", "The d shell of Ca is wide enough to take in part of the neighbours' states, so its weight at the Fermi level can be too high.", "These states are calculated without spin–orbit coupling, which would split Sn 5p."], "values": {"filled_shells": {"Pd 4d": {"electrons_per_atom": 9.4, "centre_eV": -3.43, "lower_mark_eV": -4.7, "upper_mark_eV": -2.1}, "Al 3p": {"electrons_per_atom": 2.3, "centre_eV": -2.95, "lower_mark_eV": -7.5, "upper_mark_eV": -0.3}, "Sn 5s": {"electrons_per_atom": 1.5, "centre_eV": -7.71, "lower_mark_eV": -9.1, "upper_mark_eV": -2.1}, "Sn 5p": {"electrons_per_atom": 3.0, "centre_eV": -2.89, "lower_mark_eV": -5.2, "upper_mark_eV": -0.4}}, "states_at_the_fermi_level_per_eV_per_atom": 0.51, "mean_states_per_eV_per_atom_in_ranges_from_the_fermi_level": {"−1.5 to 0 eV": 0.46, "−0.3 to 0 eV": 0.53, "0 to 0.3 eV": 0.47, "0 to 1.5 eV": 0.38}, "shares_at_the_fermi_level_percent": {"Sn 5p": 37, "Pd 4d": 21, "Ca 3d": 18, "Al 3p": 11, "Sn 5s": 3, "the rest": 10}, "states_at_the_fermi_level_per_eV_per_atom_of_its_element": {"Ca 3d": 0.46, "Pd 4d": 0.28, "Al 3p": 0.56, "Sn 5s": 0.045, "Sn 5p": 0.63}}, "structure": {"cell": {"a": 4.406, "c": 11.025}, "sites": [["Ca", "2g", 0, 0.5, 0.252], ["Pd", "1a", 0, 0, 0], ["Pd", "1b", 0.5, 0.5, 0], ["Pd", "2g", 0, 0.5, 0.6292], ["Al", "1c", 0.5, 0.5, 0.5], ["Sn", "1d", 0, 0, 0.5], ["Sn", "2g", 0, 0.5, 0.867]], "relaxed_in": "r²SCAN", "starting_structure": "a calculated one from the Alexandria database"}, "ground_state": {"method": "r²SCAN", "program": "our DFT code", "energy_above_hull_meV_per_atom": 72, "magnetic_order": "none"}, "notes_on_the_results": {"notes": ["Within 1.5 eV of the Fermi level the density of states, per eV and atom and averaged over about 0.1 eV, is highest (0.59) at −0.45 eV. Within 1.5 eV of the Fermi level it is lowest (0.29) at +1.35 eV."]}, "run_times": {"this_property": ["Our DFT code, r²SCAN single point with density of states, 2 runs (10 atoms, 256 k-points, 1,350-point k-mesh for the density of states): 43 to 44 s each on 16 vCPUs (Intel Xeon).", "Of these, the runs added for the analysis of the shells (methods run: r²SCAN) used 11 vCPU-minutes.", "Of these, the runs added for the analysis of the Fermi level (methods run: r²SCAN) used 12 vCPU-minutes.", "A calculation may also rest on runs that weren't added for it."]}}